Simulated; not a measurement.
{"subject": "A step of wet etching: the Si–N bond of Si(NH₂)₂F–NHSiH₃, attacked in water by water, with 4 further water molecules", "context": "The cluster is a free molecule that stands for one site of silicon nitride, with no lattice to hold it. The etchant is met in rinses and every aqueous bath. Clusters and etchants are crossed systematically, so this needn't be a workable etch, and one step's rate isn't a film's etch rate.", "cluster_smiles": "N[Si:1](N)(F)[NH:2][SiH3]", "etchant_smiles": "[OH2:3]", "numbered_atoms": "1 is the centre, 2 leaves it, and 3 or an atom like it attacks. Protons on N, O, S and halogens are free to move, so the names are of the starting forms.", "total_charge": 0, "method": {"search": "A learned potential (OrbMol-v2), with a correction for the solvent that we fitted to DFT, searched at random for the complexes, intermediates and saddles, with protons passing directly or by way of the other molecules. It kept only paths on which the named etchant breaks the named bond, though a water may bind the centre too, and which leave the cluster's other bonds whole. So an attack by another of the molecules, on another bond or on a capping group may be faster. Most of that search ran on a quicker network that we taught to copy the potential, which then refined the lowest. All structures are closed shells, so no path by way of radicals, or of the solid's own electrons and holes, was searched.", "structures_and_vibrations": "B3LYP-D4 in PySCF, in a C-PCM continuum of water with SMD's radii (but at least 2 Å for metals), then converged the lowest candidates, followed each saddle downhill to both its ends by relaxations in short steps, and gave the vibrations, by differences of its forces. Its basis is def2-SVP on H to F, and def2-TZVP on heavier atoms without the main groups' f functions, with diffuse functions on N, chalcogens and halogens. Every structure, vibration and energy here is from DFT or beyond. ", "energies": "Final energies are single points by PySCF, in the def2-TZVPD basis with density fitting, in SMD's continuum of water at 25 °C, with SMD18's radii for Br and I and at least 2 Å for each metal. Elements past Kr have def2's scalar-relativistic core potentials, and there is no other relativity, no spin–orbit coupling and no counterpoise correction. The second continuum is C-PCM, with 1.2 times the van der Waals radii (1.32 Å for H, and at least 2.4 Å for metals) and no surface tensions. The values in a vacuum are on the same structures. There most ions with two or more negative charges don't bind their last electrons, which only the basis holds in. CCSD(T) is a composite estimate of its basis limit in a vacuum, with ωB97M-V's solvation energy added: Hartree–Fock in quadruple zeta, MP2's correlation extrapolated from triple and quadruple zeta (both by PySCF), and Psi4's DLPNO-CCSD(T) less its local MP2 in triple zeta, with its normal cut-offs, but for a tight one on pairs and looser ones on triples. The bases are jun-cc-pV(n+d)Z for H, B to F and Al to Cl, cc-pwCVnZ for the d block, and aug-cc-pwCVnZ less its highest diffuse shell for the heavier p block, with core potentials from Cu on. The d block's outer cores and the heavier p block's d shells are correlated, and other cores are frozen. On 14 small reactions of ours, the local approximation was 0.014 eV (0.6% of their mean size) from canonical CCSD(T) on average, and at most 0.04 eV (3%), and bound every complex a little too weakly. ωB97M-V was repeated in def2-QZVPPD, as a check of the basis. Psi4 repeated ωB97M-V as a second code, with PCMSolver's IEF-PCM on the same spheres, in the median of five tilings. It began from PySCF's orbitals in a small basis, and took from PySCF SMD's surface tensions and any core potentials' integrals.", "charges_and_bond_orders": "Charges, Wiberg's bond orders (both in intrinsic atomic orbitals) and frontier levels are ωB97M-V's in SMD. Atoms are numbered by their lines in that point's own structure, and angles are in degrees.", "free_energies": "A free energy adds to each method's energy the zero-point and thermal terms of a rigid rotor and harmonic oscillator, with Grimme's free-rotor entropy for soft modes, at 1 mol/L. Each state is the lowest arrangement that was found for it, with no symmetry number or entropy of conformers, so values are for one bond. Changes of conformer and of hydrogen bonds, the moves of protons away from an intermediate's centre or within the reactants' and products' complexes, and a metal's uptake of water are all taken to be fast.", "barriers_and_rates": "The barrier is the largest rise in free energy along the path, from the separate reactants, their complex, or any intermediate that is reached before that rise's top. B3LYP-D4, with estimated thermal terms, judges which minima off the path are so reached. But where such a minimum seemed deep enough to raise the barrier, and its way in lay within about 30 kJ/mol of that top, ωB97M-V at 25 °C settles it for all methods. Every method's barrier is along the path that is lowest by ωB97M-V, which needn't be its own lowest. Rates are Eyring's, with no tunnelling or recrossing. The continuum is that of pure water at 25 °C at every temperature, which is a rough stand-in for a hot or concentrated bath, and its own entropy is counted in the energy. Bringing molecules together costs a gas's entropy here, so a barrier from the separate reactants probably grows too fast with temperature, by roughly 15 kJ/mol in 100 K, and these rates give no reliable activation energy."}, "known_errors": "These calculations missed their check against measurements, in every method. On 31 measured rates of molecules in water, ωB97M-V's barriers are 13 kJ/mol (17%) off on average, which is over a hundredfold in rate. It orders 49 of 53 clearly different pairs of molecules' rates rightly, but its differences are about as far off as the measured ones are large. Against 19 etch rates of Si, Ge and their compounds, each taken as one site's barrier, it's 27 kJ/mol (30%) off, and orders only 16 of 21 clear pairs rightly, so it doesn't predict selectivities. Its 22 activation energies are 30 kJ/mol (51%) too low on average. No molecule tested an oxidation, fluoride's attack on Si, or any bond of Si or Ge but Si–O, and nothing tested HfO₂, ZrO₂, a low-k film or any III–V compound but AlN. For Si–N bonds, ωB97M-V's barriers are 38 kJ/mol (40%) too low on average against six etch rates of silicon nitride, and they wrongly make it faster than silica in dilute HF. In our own tests, three new searches in place of the one, with an earlier and less thorough way of following them up, moved 102 barriers by 4 kJ/mol (6%) on average, 13 of them by over 10, and by at most 26. Converging and vibrating the structures again in a triple-zeta basis on every atom moved 21 smaller cases' barriers by 1.2 kJ/mol (1.4%) on average, and by at most 4. The forces leave out the grid's response. Adding it, on a finer grid, moved 34 structures' free energies by 0.3 kJ/mol on average (0.4% of a typical barrier), and by at most 3.", "separate_reactants": {"about": "The zero of every level is the cluster alone at 1 mol/L, and the etchant together with its waters at 11.1 mol/L, which is pure water's 55.3 shared among such clusters, each in the continuum.", "cluster": {"centre": "Si2", "centre's_charge": 1.85, "centre's_neighbours": [{"atoms": "Si2–N5", "group": "NH(Si), which leaves", "length_ang": 1.715, "bond_order": 0.76, "charge": -1.21, "hydrogen_bonds_accepted": 0}, {"atoms": "Si2–N1", "group": "NH₂", "length_ang": 1.704, "bond_order": 0.82, "charge": -1.06, "hydrogen_bonds_accepted": 0, "angle_from_the_leaving_atom": 121}, {"atoms": "Si2–N3", "group": "NH₂", "length_ang": 1.691, "bond_order": 0.86, "charge": -1.05, "hydrogen_bonds_accepted": 0, "angle_from_the_leaving_atom": 106}, {"atoms": "Si2–F4", "group": "F", "length_ang": 1.635, "bond_order": 0.59, "charge": -0.6, "hydrogen_bonds_accepted": 0, "angle_from_the_leaving_atom": 104}], "highest_filled_eV": -9.524, "lowest_empty_eV": 0.815}, "etchant_with_its_waters": {"molecules": "5 H₂O", "highest_filled_eV": -11.423, "imaginary_modes_counted_as_real_per_cm": ["6i"]}}, "mechanism": "associative: the centre takes a new group, and the bond breaks afterwards", "lowest_path_found": [{"point": "the reactants' complex", "molecules": "Si₂H₈N₃F + 5 H₂O", "free_energy_at_25_C_kJ_per_mol": {"ωB97M-V": 19.6, "PBE0-D3(BJ)": 12.0, "r²SCAN-D4": 12.2, "LC-ωPBE-D3(BJ)": 20.3, "ωB97M-V in C-PCM": 21.8}, "energy_without_thermal_terms_by_ωB97M-V_kJ_per_mol": -39.8, "centre": "Si2", "centre's_charge": 1.86, "centre's_neighbours": [{"atoms": "Si2–N5", "group": "NH(Si), which leaves", "length_ang": 1.697, "bond_order": 0.82, "charge": -1.21, "hydrogen_bonds_accepted": 0}, {"atoms": "Si2–N1", "group": "NH₂", "length_ang": 1.713, "bond_order": 0.81, "charge": -1.03, "hydrogen_bonds_accepted": 1, "angle_from_the_leaving_atom": 113}, {"atoms": "Si2–N3", "group": "NH₂", "length_ang": 1.715, "bond_order": 0.8, "charge": -1.03, "hydrogen_bonds_accepted": 1, "angle_from_the_leaving_atom": 114}, {"atoms": "Si2–F4", "group": "F", "length_ang": 1.638, "bond_order": 0.59, "charge": -0.59, "hydrogen_bonds_accepted": 0, "angle_from_the_leaving_atom": 102}]}, {"point": "saddle 1", "what": "Between the two ends of its descents, Si2–O8 forms.", "unstable_mode_per_cm": "52i", "that_mode_mostly_changes": ["Si2–O8"], "free_energy_at_25_C_kJ_per_mol": {"ωB97M-V": 38.5, "PBE0-D3(BJ)": 38.7, "r²SCAN-D4": 34.8, "LC-ωPBE-D3(BJ)": 39.3, "ωB97M-V in C-PCM": 48.4}, "energy_without_thermal_terms_by_ωB97M-V_kJ_per_mol": -16.6, "centre": "Si2", "centre's_charge": 1.83, "centre's_neighbours": [{"atoms": "Si2–N5", "group": "NH(Si), which leaves", "length_ang": 1.712, "bond_order": 0.78, "charge": -1.19, "hydrogen_bonds_accepted": 0}, {"atoms": "Si2–N1", "group": "NH₂", "length_ang": 1.735, "bond_order": 0.76, "charge": -1.01, "hydrogen_bonds_accepted": 1, "angle_from_the_leaving_atom": 116}, {"atoms": "Si2–N3", "group": "NH₂", "length_ang": 1.73, "bond_order": 0.77, "charge": -1.01, "hydrogen_bonds_accepted": 1, "angle_from_the_leaving_atom": 116}, {"atoms": "Si2–F4", "group": "F", "length_ang": 1.652, "bond_order": 0.56, "charge": -0.61, "hydrogen_bonds_accepted": 0, "angle_from_the_leaving_atom": 100}, {"atoms": "Si2–O8", "group": "OH₂", "length_ang": 2.5, "bond_order": 0.14, "charge": -0.78, "hydrogen_bonds_accepted": 0, "angle_from_the_leaving_atom": 80}]}, {"point": "intermediate 1", "what": "an adduct", "molecules": "Si₂H₁₀N₃OF + 4 H₂O", "free_energy_at_25_C_kJ_per_mol": {"ωB97M-V": 33.2, "PBE0-D3(BJ)": 30.5, "r²SCAN-D4": 23.1, "LC-ωPBE-D3(BJ)": 32.4, "ωB97M-V in C-PCM": 39.6}, "energy_without_thermal_terms_by_ωB97M-V_kJ_per_mol": -40.2, "centre": "Si2", "centre's_charge": 1.79, "centre's_neighbours": [{"atoms": "Si2–N5", "group": "NH(Si), which leaves", "length_ang": 1.733, "bond_order": 0.75, "charge": -1.18, "hydrogen_bonds_accepted": 0}, {"atoms": "Si2–N1", "group": "NH₂", "length_ang": 1.754, "bond_order": 0.73, "charge": -1.0, "hydrogen_bonds_accepted": 1, "angle_from_the_leaving_atom": 119}, {"atoms": "Si2–N3", "group": "NH₂", "length_ang": 1.751, "bond_order": 0.74, "charge": -1.0, "hydrogen_bonds_accepted": 1, "angle_from_the_leaving_atom": 122}, {"atoms": "Si2–F4", "group": "F", "length_ang": 1.714, "bond_order": 0.48, "charge": -0.64, "hydrogen_bonds_accepted": 0, "angle_from_the_leaving_atom": 92}, {"atoms": "Si2–O10", "group": "OH₂", "length_ang": 1.961, "bond_order": 0.37, "charge": -0.73, "hydrogen_bonds_accepted": 0, "angle_from_the_leaving_atom": 88}]}, {"point": "saddle 2", "what": "Between the two ends of its descents, H22 moves from O8 to N1.", "unstable_mode_per_cm": "901i", "that_mode_mostly_changes": ["O8–H22", "N1–H22"], "free_energy_at_25_C_kJ_per_mol": {"ωB97M-V": 56.3, "PBE0-D3(BJ)": 47.6, "r²SCAN-D4": 35.6, "LC-ωPBE-D3(BJ)": 51.9, "ωB97M-V in C-PCM": 59.4}, "energy_without_thermal_terms_by_ωB97M-V_kJ_per_mol": -6.4, "note": "By ωB97M-V, with the thermal terms, it lies under a neighbouring minimum, and so is no barrier from that side.", "centre": "Si2", "centre's_charge": 1.8, "centre's_neighbours": [{"atoms": "Si2–N5", "group": "NH(Si), which leaves", "length_ang": 1.727, "bond_order": 0.76, "charge": -1.19, "hydrogen_bonds_accepted": 0}, {"atoms": "Si2–N1", "group": "NH₃", "length_ang": 1.818, "bond_order": 0.59, "charge": -0.88, "hydrogen_bonds_accepted": 0, "angle_from_the_leaving_atom": 114}, {"atoms": "Si2–N3", "group": "NH₂", "length_ang": 1.709, "bond_order": 0.84, "charge": -1.04, "hydrogen_bonds_accepted": 0, "angle_from_the_leaving_atom": 128}, {"atoms": "Si2–F4", "group": "F", "length_ang": 1.714, "bond_order": 0.48, "charge": -0.64, "hydrogen_bonds_accepted": 0, "angle_from_the_leaving_atom": 91}, {"atoms": "Si2–O10", "group": "OH₂", "length_ang": 1.928, "bond_order": 0.39, "charge": -0.73, "hydrogen_bonds_accepted": 0, "angle_from_the_leaving_atom": 89}], "other_changing_bonds": [{"atoms": "N1–H22", "length_ang": 1.245, "bond_order": 0.48}, {"atoms": "O8–H22", "length_ang": 1.271, "bond_order": 0.38}]}, {"point": "intermediate 2", "what": "an adduct", "molecules": "Si₂H₁₁N₃OF⁺ + OH⁻ + 3 H₂O", "free_energy_at_25_C_kJ_per_mol": {"ωB97M-V": 59.3, "PBE0-D3(BJ)": 50.3, "r²SCAN-D4": 39.0, "LC-ωPBE-D3(BJ)": 53.9, "ωB97M-V in C-PCM": 63.2}, "energy_without_thermal_terms_by_ωB97M-V_kJ_per_mol": -10.0, "centre": "Si2", "centre's_charge": 1.81, "centre's_neighbours": [{"atoms": "Si2–N5", "group": "NH(Si), which leaves", "length_ang": 1.722, "bond_order": 0.78, "charge": -1.18, "hydrogen_bonds_accepted": 0}, {"atoms": "Si2–N1", "group": "NH₂", "length_ang": 1.703, "bond_order": 0.85, "charge": -1.04, "hydrogen_bonds_accepted": 0, "angle_from_the_leaving_atom": 131}, {"atoms": "Si2–N3", "group": "NH₃", "length_ang": 1.861, "bond_order": 0.53, "charge": -0.81, "hydrogen_bonds_accepted": 0, "angle_from_the_leaving_atom": 113}, {"atoms": "Si2–F4", "group": "F", "length_ang": 1.712, "bond_order": 0.48, "charge": -0.64, "hydrogen_bonds_accepted": 0, "angle_from_the_leaving_atom": 92}, {"atoms": "Si2–O7", "group": "OH₂", "length_ang": 1.882, "bond_order": 0.42, "charge": -0.74, "hydrogen_bonds_accepted": 0, "angle_from_the_leaving_atom": 90}]}, {"point": "saddle 3", "what": "Between the two ends of its descents, H27 moves from O10 to O11 and H28 moves from O11 to O8.", "unstable_mode_per_cm": "739i", "that_mode_mostly_changes": ["O8–H28", "O11–H28"], "free_energy_at_25_C_kJ_per_mol": {"ωB97M-V": 53.2, "PBE0-D3(BJ)": 42.2, "r²SCAN-D4": 28.7, "LC-ωPBE-D3(BJ)": 46.1, "ωB97M-V in C-PCM": 57.0}, "energy_without_thermal_terms_by_ωB97M-V_kJ_per_mol": -7.2, "note": "By ωB97M-V, with the thermal terms, it lies under a neighbouring minimum, and so is no barrier from that side.", "centre": "Si2", "centre's_charge": 1.81, "centre's_neighbours": [{"atoms": "Si2–N5", "group": "NH(Si), which leaves", "length_ang": 1.725, "bond_order": 0.78, "charge": -1.18, "hydrogen_bonds_accepted": 0}, {"atoms": "Si2–N1", "group": "NH₃", "length_ang": 1.874, "bond_order": 0.51, "charge": -0.8, "hydrogen_bonds_accepted": 0, "angle_from_the_leaving_atom": 113}, {"atoms": "Si2–N3", "group": "NH₂", "length_ang": 1.703, "bond_order": 0.86, "charge": -1.03, "hydrogen_bonds_accepted": 0, "angle_from_the_leaving_atom": 131}, {"atoms": "Si2–F4", "group": "F", "length_ang": 1.719, "bond_order": 0.47, "charge": -0.64, "hydrogen_bonds_accepted": 0, "angle_from_the_leaving_atom": 91}, {"atoms": "Si2–O10", "group": "OH₂", "length_ang": 1.848, "bond_order": 0.45, "charge": -0.76, "hydrogen_bonds_accepted": 0, "angle_from_the_leaving_atom": 90}], "other_changing_bonds": [{"atoms": "O8–H28", "length_ang": 1.27, "bond_order": 0.39}, {"atoms": "O10–H27", "length_ang": 1.08, "bond_order": 0.56}, {"atoms": "O11–H27", "length_ang": 1.397, "bond_order": 0.28}, {"atoms": "O11–H28", "length_ang": 1.159, "bond_order": 0.48}]}, {"point": "intermediate 3", "what": "an adduct", "molecules": "Si₂H₁₀N₃OF + 4 H₂O", "free_energy_at_25_C_kJ_per_mol": {"ωB97M-V": -22.6, "PBE0-D3(BJ)": -22.5, "r²SCAN-D4": -29.6, "LC-ωPBE-D3(BJ)": -22.8, "ωB97M-V in C-PCM": -15.1}, "energy_without_thermal_terms_by_ωB97M-V_kJ_per_mol": -98.2, "centre": "Si2", "centre's_charge": 1.81, "centre's_neighbours": [{"atoms": "Si2–N5", "group": "NH(Si), which leaves", "length_ang": 1.734, "bond_order": 0.76, "charge": -1.19, "hydrogen_bonds_accepted": 0}, {"atoms": "Si2–N1", "group": "NH₂", "length_ang": 1.749, "bond_order": 0.74, "charge": -1.01, "hydrogen_bonds_accepted": 1, "angle_from_the_leaving_atom": 124}, {"atoms": "Si2–N3", "group": "NH₃", "length_ang": 1.965, "bond_order": 0.44, "charge": -0.77, "hydrogen_bonds_accepted": 0, "angle_from_the_leaving_atom": 91}, {"atoms": "Si2–F4", "group": "F", "length_ang": 1.727, "bond_order": 0.47, "charge": -0.64, "hydrogen_bonds_accepted": 0, "angle_from_the_leaving_atom": 91}, {"atoms": "Si2–O7", "group": "OH", "length_ang": 1.694, "bond_order": 0.66, "charge": -0.88, "hydrogen_bonds_accepted": 1, "angle_from_the_leaving_atom": 119}]}, {"point": "saddle 4", "what": "Between the two ends of its descents, H16 moves from O8 to N5.", "unstable_mode_per_cm": "447i", "that_mode_mostly_changes": ["O8–H16", "N5–H16"], "free_energy_at_25_C_kJ_per_mol": {"ωB97M-V": 34.7, "PBE0-D3(BJ)": 25.9, "r²SCAN-D4": 15.3, "LC-ωPBE-D3(BJ)": 27.8, "ωB97M-V in C-PCM": 41.2}, "energy_without_thermal_terms_by_ωB97M-V_kJ_per_mol": -30.7, "centre": "Si2", "centre's_charge": 1.82, "centre's_neighbours": [{"atoms": "Si2–N5", "group": "NH₂(Si), which leaves", "length_ang": 1.827, "bond_order": 0.56, "charge": -1.04, "hydrogen_bonds_accepted": 0}, {"atoms": "Si2–N1", "group": "NH₃", "length_ang": 2.029, "bond_order": 0.4, "charge": -0.78, "hydrogen_bonds_accepted": 0, "angle_from_the_leaving_atom": 87}, {"atoms": "Si2–N3", "group": "NH₂", "length_ang": 1.706, "bond_order": 0.85, "charge": -1.03, "hydrogen_bonds_accepted": 0, "angle_from_the_leaving_atom": 120}, {"atoms": "Si2–F4", "group": "F", "length_ang": 1.697, "bond_order": 0.5, "charge": -0.65, "hydrogen_bonds_accepted": 0, "angle_from_the_leaving_atom": 92}, {"atoms": "Si2–O7", "group": "OH", "length_ang": 1.656, "bond_order": 0.75, "charge": -0.93, "hydrogen_bonds_accepted": 0, "angle_from_the_leaving_atom": 112}], "other_changing_bonds": [{"atoms": "N5–H16", "length_ang": 1.179, "bond_order": 0.55}, {"atoms": "O8–H16", "length_ang": 1.369, "bond_order": 0.3}]}, {"point": "intermediate 4", "what": "an adduct", "molecules": "Si₂H₁₁N₃OF⁺ + OH⁻ + 3 H₂O", "free_energy_at_25_C_kJ_per_mol": {"ωB97M-V": 30.9, "PBE0-D3(BJ)": 25.2, "r²SCAN-D4": 14.7, "LC-ωPBE-D3(BJ)": 26.1, "ωB97M-V in C-PCM": 39.9}, "energy_without_thermal_terms_by_ωB97M-V_kJ_per_mol": -44.6, "centre": "Si2", "centre's_charge": 1.83, "centre's_neighbours": [{"atoms": "Si2–N5", "group": "NH₂(Si), which leaves", "length_ang": 1.994, "bond_order": 0.42, "charge": -0.93, "hydrogen_bonds_accepted": 0}, {"atoms": "Si2–N1", "group": "NH₃", "length_ang": 1.933, "bond_order": 0.48, "charge": -0.77, "hydrogen_bonds_accepted": 0, "angle_from_the_leaving_atom": 175}, {"atoms": "Si2–N3", "group": "NH₂", "length_ang": 1.721, "bond_order": 0.8, "charge": -1.03, "hydrogen_bonds_accepted": 1, "angle_from_the_leaving_atom": 91}, {"atoms": "Si2–F4", "group": "F", "length_ang": 1.647, "bond_order": 0.57, "charge": -0.6, "hydrogen_bonds_accepted": 0, "angle_from_the_leaving_atom": 87}, {"atoms": "Si2–O10", "group": "OH", "length_ang": 1.626, "bond_order": 0.8, "charge": -0.96, "hydrogen_bonds_accepted": 0, "angle_from_the_leaving_atom": 88}]}, {"point": "saddle 5", "what": "Between the two ends of its descents, H28 moves from O10 to O11.", "unstable_mode_per_cm": "672i", "that_mode_mostly_changes": ["O11–H28", "O10–H28"], "free_energy_at_25_C_kJ_per_mol": {"ωB97M-V": 24.6, "PBE0-D3(BJ)": 18.7, "r²SCAN-D4": 7.2, "LC-ωPBE-D3(BJ)": 20.2, "ωB97M-V in C-PCM": 34.2}, "energy_without_thermal_terms_by_ωB97M-V_kJ_per_mol": -42.7, "note": "By ωB97M-V, with the thermal terms, it lies under a neighbouring minimum, and so is no barrier from that side.", "centre": "Si2", "centre's_charge": 1.82, "centre's_neighbours": [{"atoms": "Si2–N5", "group": "NH₂(Si), which leaves", "length_ang": 2.012, "bond_order": 0.41, "charge": -0.93, "hydrogen_bonds_accepted": 0}, {"atoms": "Si2–N1", "group": "NH₃", "length_ang": 1.944, "bond_order": 0.47, "charge": -0.77, "hydrogen_bonds_accepted": 0, "angle_from_the_leaving_atom": 174}, {"atoms": "Si2–N3", "group": "NH₂", "length_ang": 1.728, "bond_order": 0.78, "charge": -1.03, "hydrogen_bonds_accepted": 1, "angle_from_the_leaving_atom": 90}, {"atoms": "Si2–F4", "group": "F", "length_ang": 1.651, "bond_order": 0.56, "charge": -0.61, "hydrogen_bonds_accepted": 0, "angle_from_the_leaving_atom": 87}, {"atoms": "Si2–O10", "group": "OH", "length_ang": 1.609, "bond_order": 0.86, "charge": -1.01, "hydrogen_bonds_accepted": 0, "angle_from_the_leaving_atom": 89}], "other_changing_bonds": [{"atoms": "O10–H28", "length_ang": 1.168, "bond_order": 0.46}, {"atoms": "O11–H28", "length_ang": 1.254, "bond_order": 0.39}]}, {"point": "intermediate 5", "what": "an adduct", "molecules": "Si₂H₁₀N₃OF + 4 H₂O", "free_energy_at_25_C_kJ_per_mol": {"ωB97M-V": 12.8, "PBE0-D3(BJ)": 9.4, "r²SCAN-D4": -1.6, "LC-ωPBE-D3(BJ)": 10.9, "ωB97M-V in C-PCM": 25.7}, "energy_without_thermal_terms_by_ωB97M-V_kJ_per_mol": -70.9, "centre": "Si2", "centre's_charge": 1.8, "centre's_neighbours": [{"atoms": "Si2–N5", "group": "NH₂(Si), which leaves", "length_ang": 2.03, "bond_order": 0.39, "charge": -0.93, "hydrogen_bonds_accepted": 0}, {"atoms": "Si2–N1", "group": "NH₂", "length_ang": 1.736, "bond_order": 0.77, "charge": -1.02, "hydrogen_bonds_accepted": 1, "angle_from_the_leaving_atom": 90}, {"atoms": "Si2–N3", "group": "NH₃", "length_ang": 1.96, "bond_order": 0.44, "charge": -0.76, "hydrogen_bonds_accepted": 0, "angle_from_the_leaving_atom": 173}, {"atoms": "Si2–F4", "group": "F", "length_ang": 1.654, "bond_order": 0.56, "charge": -0.61, "hydrogen_bonds_accepted": 0, "angle_from_the_leaving_atom": 86}, {"atoms": "Si2–O11", "group": "O", "length_ang": 1.594, "bond_order": 0.92, "charge": -1.07, "hydrogen_bonds_accepted": 2, "angle_from_the_leaving_atom": 91}]}, {"point": "saddle 6", "what": "Between the two ends of its descents, Si2–N5 breaks.", "unstable_mode_per_cm": "32i", "that_mode_mostly_changes": ["Si2–N5"], "free_energy_at_25_C_kJ_per_mol": {"ωB97M-V": 22.3, "PBE0-D3(BJ)": 21.3, "r²SCAN-D4": 9.3, "LC-ωPBE-D3(BJ)": 25.2, "ωB97M-V in C-PCM": 33.2}, "energy_without_thermal_terms_by_ωB97M-V_kJ_per_mol": -54.2, "centre": "Si2", "centre's_charge": 1.84, "centre's_neighbours": [{"atoms": "Si2–N5", "group": "NH₂(Si), which leaves", "length_ang": 2.571, "bond_order": 0.16, "charge": -0.99, "hydrogen_bonds_accepted": 0}, {"atoms": "Si2–N1", "group": "NH₂", "length_ang": 1.72, "bond_order": 0.79, "charge": -1.03, "hydrogen_bonds_accepted": 1, "angle_from_the_leaving_atom": 82}, {"atoms": "Si2–N3", "group": "NH₃", "length_ang": 1.887, "bond_order": 0.5, "charge": -0.78, "hydrogen_bonds_accepted": 0, "angle_from_the_leaving_atom": 172}, {"atoms": "Si2–F4", "group": "F", "length_ang": 1.63, "bond_order": 0.59, "charge": -0.59, "hydrogen_bonds_accepted": 0, "angle_from_the_leaving_atom": 80}, {"atoms": "Si2–O11", "group": "O", "length_ang": 1.571, "bond_order": 1.01, "charge": -1.07, "hydrogen_bonds_accepted": 2, "angle_from_the_leaving_atom": 85}]}, {"point": "the products' complex", "molecules": "SiH₉N₂O₃F + SiH₅N + 2 H₂O", "free_energy_at_25_C_kJ_per_mol": {"ωB97M-V": -66.2, "PBE0-D3(BJ)": -57.3, "r²SCAN-D4": -73.6, "LC-ωPBE-D3(BJ)": -66.3, "ωB97M-V in C-PCM": -54.1}, "energy_without_thermal_terms_by_ωB97M-V_kJ_per_mol": -138.0, "centre": "Si2", "centre's_charge": 1.83, "centre's_neighbours": [{"atoms": "Si2–N5", "group": "NH₂(Si), which leaves", "length_ang": 3.953, "bond_order": 0, "charge": -1.02, "hydrogen_bonds_accepted": 1}, {"atoms": "Si2–N1", "group": "NH₃", "length_ang": 1.999, "bond_order": 0.41, "charge": -0.76, "hydrogen_bonds_accepted": 0}, {"atoms": "Si2–N3", "group": "NH₃", "length_ang": 1.995, "bond_order": 0.41, "charge": -0.76, "hydrogen_bonds_accepted": 0}, {"atoms": "Si2–F4", "group": "F", "length_ang": 1.715, "bond_order": 0.49, "charge": -0.66, "hydrogen_bonds_accepted": 0}, {"atoms": "Si2–O7", "group": "OH", "length_ang": 1.718, "bond_order": 0.64, "charge": -0.97, "hydrogen_bonds_accepted": 0}, {"atoms": "Si2–O10", "group": "OH", "length_ang": 1.748, "bond_order": 0.58, "charge": -0.89, "hydrogen_bonds_accepted": 1}, {"atoms": "Si2–O11", "group": "OH", "length_ang": 1.759, "bond_order": 0.56, "charge": -0.91, "hydrogen_bonds_accepted": 1}]}], "barrier": {"at_25_C_kJ_per_mol": {"ωB97M-V": 59.3, "PBE0-D3(BJ)": 50.3, "r²SCAN-D4": 45.0, "LC-ωPBE-D3(BJ)": 53.9, "ωB97M-V in C-PCM": 63.2}, "range_over_the_methods_kJ_per_mol": 18.2, "that_range_as_percent_of_ωB97M-V's_barrier": 31, "by_ωB97M-V_it_runs": "from the separate reactants to intermediate 2", "its_parts_by_ωB97M-V_kJ_per_mol": {"energy_in_a_vacuum": -19.1, "the_continuum": 9.1, "zero_point_energy": 13.0, "thermal_enthalpy": -6.1, "minus_T_times_entropy": 62.3}, "the_same_rise_by_the_structures'_B3LYP-D4_kJ_per_mol": 58.1, "the_same_rise_in_repeats_kJ_per_mol": {"ωB97M-V/def2-QZVPPD": 65.6, "ωB97M-V by Psi4": 59.6}}, "rates": [{"celsius": 25, "barrier_by_ωB97M-V_kJ_per_mol": 59.3, "log10_of_the_rate_per_second_in_pure_water": {"ωB97M-V": 2.4, "PBE0-D3(BJ)": 4.0, "r²SCAN-D4": 4.9, "LC-ωPBE-D3(BJ)": 3.4, "ωB97M-V in C-PCM": 1.7}}, {"celsius": 80, "barrier_by_ωB97M-V_kJ_per_mol": 70.8, "log10_of_the_rate_per_second_in_pure_water": {"ωB97M-V": 2.4, "PBE0-D3(BJ)": 3.7, "r²SCAN-D4": 5.4, "LC-ωPBE-D3(BJ)": 3.2, "ωB97M-V in C-PCM": 1.8}}, {"celsius": 160, "barrier_by_ωB97M-V_kJ_per_mol": 87.8, "log10_of_the_rate_per_second_in_pure_water": {"ωB97M-V": 2.4, "PBE0-D3(BJ)": 3.4, "r²SCAN-D4": 4.8, "LC-ωPBE-D3(BJ)": 3.0, "ωB97M-V in C-PCM": 1.9}}], "another_path": {"mechanism": "associative: the centre takes a new group, and the bond breaks afterwards", "points": ["the reactants' complex", "saddle 1", "intermediate 1", "saddle 2", "intermediate 2", "saddle 3", "intermediate 3", {"point": "saddle 7", "what": "Between the two ends of its descents, H20 moves from O7 to O9, H27 moves from O9 to O11 and H29 moves from O11 to N1.", "unstable_mode_per_cm": "932i", "that_mode_mostly_changes": ["O11–H27", "O9–H27"], "free_energy_at_25_C_kJ_per_mol": {"ωB97M-V": 28.1, "PBE0-D3(BJ)": 18.2, "r²SCAN-D4": 3.5, "LC-ωPBE-D3(BJ)": 20.9, "ωB97M-V in C-PCM": 40.5}, "energy_without_thermal_terms_by_ωB97M-V_kJ_per_mol": -36.6, "centre": "Si2", "centre's_charge": 1.83, "centre's_neighbours": [{"atoms": "Si2–N5", "group": "NH(Si), which leaves", "length_ang": 1.718, "bond_order": 0.81, "charge": -1.17, "hydrogen_bonds_accepted": 0}, {"atoms": "Si2–N1", "group": "NH₃", "length_ang": 1.854, "bond_order": 0.54, "charge": -0.81, "hydrogen_bonds_accepted": 0, "angle_from_the_leaving_atom": 121}, {"atoms": "Si2–N3", "group": "NH₃", "length_ang": 1.965, "bond_order": 0.45, "charge": -0.78, "hydrogen_bonds_accepted": 0, "angle_from_the_leaving_atom": 90}, {"atoms": "Si2–F4", "group": "F", "length_ang": 1.711, "bond_order": 0.48, "charge": -0.63, "hydrogen_bonds_accepted": 0, "angle_from_the_leaving_atom": 91}, {"atoms": "Si2–O7", "group": "OH", "length_ang": 1.649, "bond_order": 0.76, "charge": -0.92, "hydrogen_bonds_accepted": 1, "angle_from_the_leaving_atom": 127}], "other_changing_bonds": [{"atoms": "N1–H29", "length_ang": 1.089, "bond_order": 0.68}, {"atoms": "O7–H20", "length_ang": 1.026, "bond_order": 0.65}, {"atoms": "O9–H20", "length_ang": 1.557, "bond_order": 0.19}, {"atoms": "O9–H27", "length_ang": 1.207, "bond_order": 0.44}, {"atoms": "O11–H27", "length_ang": 1.226, "bond_order": 0.43}, {"atoms": "O11–H29", "length_ang": 1.588, "bond_order": 0.18}]}, {"point": "intermediate 6", "what": "an adduct", "molecules": "Si₂H₁₀N₃OF + 4 H₂O", "free_energy_at_25_C_kJ_per_mol": {"ωB97M-V": -14.7, "PBE0-D3(BJ)": -18.4, "r²SCAN-D4": -28.0, "LC-ωPBE-D3(BJ)": -19.8, "ωB97M-V in C-PCM": -0.9}, "energy_without_thermal_terms_by_ωB97M-V_kJ_per_mol": -81.5, "centre": "Si2", "centre's_charge": 1.81, "centre's_neighbours": [{"atoms": "Si2–N5", "group": "NH(Si), which leaves", "length_ang": 1.731, "bond_order": 0.77, "charge": -1.19, "hydrogen_bonds_accepted": 0}, {"atoms": "Si2–N1", "group": "NH₃", "length_ang": 1.994, "bond_order": 0.42, "charge": -0.76, "hydrogen_bonds_accepted": 0, "angle_from_the_leaving_atom": 90}, {"atoms": "Si2–N3", "group": "NH₃", "length_ang": 1.973, "bond_order": 0.44, "charge": -0.77, "hydrogen_bonds_accepted": 0, "angle_from_the_leaving_atom": 93}, {"atoms": "Si2–F4", "group": "F", "length_ang": 1.658, "bond_order": 0.56, "charge": -0.61, "hydrogen_bonds_accepted": 0, "angle_from_the_leaving_atom": 117}, {"atoms": "Si2–O10", "group": "O", "length_ang": 1.601, "bond_order": 0.89, "charge": -1.04, "hydrogen_bonds_accepted": 3, "angle_from_the_leaving_atom": 125}]}, {"point": "saddle 8", "what": "Between the two ends of its descents, Si2–O7 forms, H20 moves from O7 to O9 and H27 moves from O9 to O10.", "unstable_mode_per_cm": "930i", "that_mode_mostly_changes": ["O10–H27", "O9–H27"], "free_energy_at_25_C_kJ_per_mol": {"ωB97M-V": 32.1, "PBE0-D3(BJ)": 28.6, "r²SCAN-D4": 11.2, "LC-ωPBE-D3(BJ)": 24.1, "ωB97M-V in C-PCM": 43.0}, "energy_without_thermal_terms_by_ωB97M-V_kJ_per_mol": -33.8, "centre": "Si2", "centre's_charge": 1.79, "centre's_neighbours": [{"atoms": "Si2–N5", "group": "NH(Si), which leaves", "length_ang": 1.768, "bond_order": 0.68, "charge": -1.2, "hydrogen_bonds_accepted": 0}, {"atoms": "Si2–N1", "group": "NH₃", "length_ang": 1.97, "bond_order": 0.44, "charge": -0.75, "hydrogen_bonds_accepted": 0, "angle_from_the_leaving_atom": 95}, {"atoms": "Si2–N3", "group": "NH₃", "length_ang": 1.954, "bond_order": 0.45, "charge": -0.75, "hydrogen_bonds_accepted": 0, "angle_from_the_leaving_atom": 95}, {"atoms": "Si2–F4", "group": "F", "length_ang": 1.71, "bond_order": 0.49, "charge": -0.63, "hydrogen_bonds_accepted": 0, "angle_from_the_leaving_atom": 92}, {"atoms": "Si2–O7", "group": "OH₂", "length_ang": 2.026, "bond_order": 0.34, "charge": -0.72, "hydrogen_bonds_accepted": 0, "angle_from_the_leaving_atom": 174}, {"atoms": "Si2–O10", "group": "O", "length_ang": 1.677, "bond_order": 0.7, "charge": -0.97, "hydrogen_bonds_accepted": 3, "angle_from_the_leaving_atom": 99}], "other_changing_bonds": [{"atoms": "O7–H20", "length_ang": 1.032, "bond_order": 0.64}, {"atoms": "O9–H20", "length_ang": 1.536, "bond_order": 0.2}, {"atoms": "O9–H27", "length_ang": 1.212, "bond_order": 0.43}, {"atoms": "O10–H27", "length_ang": 1.214, "bond_order": 0.43}]}, {"point": "intermediate 7", "what": "an adduct", "molecules": "Si₂H₁₂N₃O₂F + 3 H₂O", "free_energy_at_25_C_kJ_per_mol": {"ωB97M-V": -38.1, "PBE0-D3(BJ)": -32.7, "r²SCAN-D4": -45.2, "LC-ωPBE-D3(BJ)": -40.6, "ωB97M-V in C-PCM": -27.4}, "energy_without_thermal_terms_by_ωB97M-V_kJ_per_mol": -119.9, "centre": "Si2", "centre's_charge": 1.8, "centre's_neighbours": [{"atoms": "Si2–N5", "group": "NH(Si), which leaves", "length_ang": 1.793, "bond_order": 0.64, "charge": -1.19, "hydrogen_bonds_accepted": 0}, {"atoms": "Si2–N1", "group": "NH₃", "length_ang": 1.983, "bond_order": 0.42, "charge": -0.75, "hydrogen_bonds_accepted": 0, "angle_from_the_leaving_atom": 91}, {"atoms": "Si2–N3", "group": "NH₃", "length_ang": 1.986, "bond_order": 0.42, "charge": -0.74, "hydrogen_bonds_accepted": 0, "angle_from_the_leaving_atom": 92}, {"atoms": "Si2–F4", "group": "F", "length_ang": 1.732, "bond_order": 0.47, "charge": -0.64, "hydrogen_bonds_accepted": 0, "angle_from_the_leaving_atom": 89}, {"atoms": "Si2–O7", "group": "OH", "length_ang": 1.764, "bond_order": 0.57, "charge": -0.91, "hydrogen_bonds_accepted": 1, "angle_from_the_leaving_atom": 179}, {"atoms": "Si2–O10", "group": "OH", "length_ang": 1.746, "bond_order": 0.57, "charge": -0.9, "hydrogen_bonds_accepted": 1, "angle_from_the_leaving_atom": 91}]}, {"point": "saddle 9", "what": "Between the two ends of its descents, H16 moves from O11 to N5.", "unstable_mode_per_cm": "578i", "that_mode_mostly_changes": ["O11–H16", "N5–H16"], "free_energy_at_25_C_kJ_per_mol": {"ωB97M-V": -5.2, "PBE0-D3(BJ)": -7.6, "r²SCAN-D4": -22.4, "LC-ωPBE-D3(BJ)": -14.5, "ωB97M-V in C-PCM": 13.0}, "energy_without_thermal_terms_by_ωB97M-V_kJ_per_mol": -81.0, "note": "By ωB97M-V, with the thermal terms, it lies under a neighbouring minimum, and so is no barrier from that side.", "centre": "Si2", "centre's_charge": 1.8, "centre's_neighbours": [{"atoms": "Si2–N5", "group": "NH₂(Si), which leaves", "length_ang": 1.913, "bond_order": 0.52, "charge": -1.01, "hydrogen_bonds_accepted": 0}, {"atoms": "Si2–N1", "group": "NH₃", "length_ang": 1.975, "bond_order": 0.44, "charge": -0.75, "hydrogen_bonds_accepted": 0, "angle_from_the_leaving_atom": 89}, {"atoms": "Si2–N3", "group": "NH₃", "length_ang": 1.946, "bond_order": 0.46, "charge": -0.76, "hydrogen_bonds_accepted": 0, "angle_from_the_leaving_atom": 90}, {"atoms": "Si2–F4", "group": "F", "length_ang": 1.719, "bond_order": 0.48, "charge": -0.63, "hydrogen_bonds_accepted": 0, "angle_from_the_leaving_atom": 88}, {"atoms": "Si2–O7", "group": "OH", "length_ang": 1.727, "bond_order": 0.62, "charge": -0.95, "hydrogen_bonds_accepted": 0, "angle_from_the_leaving_atom": 179}, {"atoms": "Si2–O10", "group": "OH", "length_ang": 1.739, "bond_order": 0.57, "charge": -0.87, "hydrogen_bonds_accepted": 2, "angle_from_the_leaving_atom": 88}], "other_changing_bonds": [{"atoms": "N5–H16", "length_ang": 1.191, "bond_order": 0.54}, {"atoms": "O11–H16", "length_ang": 1.354, "bond_order": 0.32}]}, {"point": "intermediate 8", "what": "an adduct", "molecules": "Si₂H₁₃N₃O₂F⁺ + OH⁻ + 2 H₂O", "free_energy_at_25_C_kJ_per_mol": {"ωB97M-V": -2.4, "PBE0-D3(BJ)": -2.8, "r²SCAN-D4": -17.3, "LC-ωPBE-D3(BJ)": -9.6, "ωB97M-V in C-PCM": 13.0}, "energy_without_thermal_terms_by_ωB97M-V_kJ_per_mol": -84.8, "centre": "Si2", "centre's_charge": 1.81, "centre's_neighbours": [{"atoms": "Si2–N5", "group": "NH₂(Si), which leaves", "length_ang": 2.005, "bond_order": 0.43, "charge": -0.95, "hydrogen_bonds_accepted": 0}, {"atoms": "Si2–N1", "group": "NH₃", "length_ang": 1.959, "bond_order": 0.45, "charge": -0.75, "hydrogen_bonds_accepted": 0, "angle_from_the_leaving_atom": 88}, {"atoms": "Si2–N3", "group": "NH₃", "length_ang": 1.933, "bond_order": 0.47, "charge": -0.77, "hydrogen_bonds_accepted": 0, "angle_from_the_leaving_atom": 88}, {"atoms": "Si2–F4", "group": "F", "length_ang": 1.728, "bond_order": 0.47, "charge": -0.64, "hydrogen_bonds_accepted": 0, "angle_from_the_leaving_atom": 84}, {"atoms": "Si2–O7", "group": "OH", "length_ang": 1.7, "bond_order": 0.65, "charge": -0.97, "hydrogen_bonds_accepted": 0, "angle_from_the_leaving_atom": 90}, {"atoms": "Si2–O10", "group": "OH", "length_ang": 1.723, "bond_order": 0.62, "charge": -0.95, "hydrogen_bonds_accepted": 0, "angle_from_the_leaving_atom": 176}]}, {"point": "saddle 10", "what": "Between the two ends of its descents, H29 moves from N1 to O11.", "unstable_mode_per_cm": "982i", "that_mode_mostly_changes": ["O11–H29", "N1–H29"], "free_energy_at_25_C_kJ_per_mol": {"ωB97M-V": 8.6, "PBE0-D3(BJ)": 6.2, "r²SCAN-D4": -8.7, "LC-ωPBE-D3(BJ)": 2.1, "ωB97M-V in C-PCM": 18.9}, "energy_without_thermal_terms_by_ωB97M-V_kJ_per_mol": -71.0, "centre": "Si2", "centre's_charge": 1.81, "centre's_neighbours": [{"atoms": "Si2–N5", "group": "NH₂(Si), which leaves", "length_ang": 2.012, "bond_order": 0.41, "charge": -0.92, "hydrogen_bonds_accepted": 0}, {"atoms": "Si2–N1", "group": "NH₃", "length_ang": 1.859, "bond_order": 0.56, "charge": -0.88, "hydrogen_bonds_accepted": 0, "angle_from_the_leaving_atom": 91}, {"atoms": "Si2–N3", "group": "NH₃", "length_ang": 1.954, "bond_order": 0.46, "charge": -0.76, "hydrogen_bonds_accepted": 0, "angle_from_the_leaving_atom": 175}, {"atoms": "Si2–F4", "group": "F", "length_ang": 1.719, "bond_order": 0.49, "charge": -0.65, "hydrogen_bonds_accepted": 0, "angle_from_the_leaving_atom": 87}, {"atoms": "Si2–O7", "group": "OH", "length_ang": 1.739, "bond_order": 0.59, "charge": -0.93, "hydrogen_bonds_accepted": 0, "angle_from_the_leaving_atom": 90}, {"atoms": "Si2–O10", "group": "OH", "length_ang": 1.747, "bond_order": 0.58, "charge": -0.91, "hydrogen_bonds_accepted": 1, "angle_from_the_leaving_atom": 89}], "other_changing_bonds": [{"atoms": "N1–H29", "length_ang": 1.262, "bond_order": 0.47}, {"atoms": "O11–H29", "length_ang": 1.254, "bond_order": 0.4}]}, {"point": "intermediate 9", "what": "an adduct", "molecules": "Si₂H₁₂N₃O₂F + 3 H₂O", "free_energy_at_25_C_kJ_per_mol": {"ωB97M-V": -5.8, "PBE0-D3(BJ)": -1.3, "r²SCAN-D4": -12.3, "LC-ωPBE-D3(BJ)": -8.9, "ωB97M-V in C-PCM": 3.1}, "energy_without_thermal_terms_by_ωB97M-V_kJ_per_mol": -83.7, "centre": "Si2", "centre's_charge": 1.8, "centre's_neighbours": [{"atoms": "Si2–N5", "group": "NH₂(Si), which leaves", "length_ang": 2.016, "bond_order": 0.4, "charge": -0.93, "hydrogen_bonds_accepted": 0}, {"atoms": "Si2–N1", "group": "NH₂", "length_ang": 1.806, "bond_order": 0.64, "charge": -1.0, "hydrogen_bonds_accepted": 1, "angle_from_the_leaving_atom": 92}, {"atoms": "Si2–N3", "group": "NH₃", "length_ang": 1.971, "bond_order": 0.44, "charge": -0.76, "hydrogen_bonds_accepted": 0, "angle_from_the_leaving_atom": 173}, {"atoms": "Si2–F4", "group": "F", "length_ang": 1.74, "bond_order": 0.48, "charge": -0.66, "hydrogen_bonds_accepted": 0, "angle_from_the_leaving_atom": 86}, {"atoms": "Si2–O7", "group": "OH", "length_ang": 1.748, "bond_order": 0.59, "charge": -0.93, "hydrogen_bonds_accepted": 0, "angle_from_the_leaving_atom": 90}, {"atoms": "Si2–O10", "group": "OH", "length_ang": 1.758, "bond_order": 0.57, "charge": -0.89, "hydrogen_bonds_accepted": 1, "angle_from_the_leaving_atom": 89}]}, {"point": "saddle 11", "what": "Between the two ends of its descents, Si2–N5 breaks.", "unstable_mode_per_cm": "113i", "that_mode_mostly_changes": ["Si2–N5"], "free_energy_at_25_C_kJ_per_mol": {"ωB97M-V": 5.5, "PBE0-D3(BJ)": 13.0, "r²SCAN-D4": -2.5, "LC-ωPBE-D3(BJ)": 7.4, "ωB97M-V in C-PCM": 21.5}, "energy_without_thermal_terms_by_ωB97M-V_kJ_per_mol": -69.2, "centre": "Si2", "centre's_charge": 1.82, "centre's_neighbours": [{"atoms": "Si2–N5", "group": "NH₂(Si), which leaves", "length_ang": 2.511, "bond_order": 0.18, "charge": -0.97, "hydrogen_bonds_accepted": 0}, {"atoms": "Si2–N1", "group": "NH₃", "length_ang": 1.96, "bond_order": 0.45, "charge": -0.74, "hydrogen_bonds_accepted": 0, "angle_from_the_leaving_atom": 83}, {"atoms": "Si2–N3", "group": "NH₂", "length_ang": 1.796, "bond_order": 0.68, "charge": -0.99, "hydrogen_bonds_accepted": 1, "angle_from_the_leaving_atom": 87}, {"atoms": "Si2–F4", "group": "F", "length_ang": 1.7, "bond_order": 0.5, "charge": -0.63, "hydrogen_bonds_accepted": 0, "angle_from_the_leaving_atom": 78}, {"atoms": "Si2–O7", "group": "OH", "length_ang": 1.713, "bond_order": 0.63, "charge": -0.91, "hydrogen_bonds_accepted": 1, "angle_from_the_leaving_atom": 80}, {"atoms": "Si2–O10", "group": "OH", "length_ang": 1.71, "bond_order": 0.65, "charge": -0.95, "hydrogen_bonds_accepted": 0, "angle_from_the_leaving_atom": 169}]}, "the products' complex"], "barrier_at_25_C_kJ_per_mol": {"ωB97M-V": 59.3, "PBE0-D3(BJ)": 51.1, "r²SCAN-D4": 42.8, "LC-ωPBE-D3(BJ)": 53.9, "ωB97M-V in C-PCM": 63.2}}, "net_reaction": {"about": "That bond's reaction with the neutral reagent, between separate molecules in the continuum with no explicit water, each at 1 mol/L but for water, which is pure. Against eight measured equilibria, ωB97M-V's net reactions are 28 kJ/mol (109%) too favourable for the four in which HF replaces a borate's OH, and 6 (47%) off on average for the rest.", "smiles": "N[Si](N)(F)N[SiH3] + O >> N[SiH3] + N[Si](N)(O)F", "free_energy_at_25_C_kJ_per_mol": {"ωB97M-V": -39.7, "PBE0-D3(BJ)": -36.4, "r²SCAN-D4": -41.8, "LC-ωPBE-D3(BJ)": -35.8, "CCSD(T)": -38.2, "ωB97M-V in C-PCM": -43.9}, "energy_without_thermal_terms_by_ωB97M-V_kJ_per_mol": -24.5}, "other_saddles_or_held_points": {"about": "These are the structures' own B3LYP-D4 energies, with no thermal terms, above the reactants' complex. None is on the paths above.", "list": [{"between": ["intermediate 3", "an adduct"], "is_a_saddle": true, "energy_kJ_per_mol": -8.9, "changing_bonds_ang": ["N–H 1.18", "O–H 1.35"]}, {"between": ["intermediate 7", "an adduct"], "is_a_saddle": true, "energy_kJ_per_mol": 24.8, "changing_bonds_ang": ["Si–O 2.81"]}, {"between": ["intermediate 5", "intermediate 3"], "is_a_saddle": true, "energy_kJ_per_mol": 28.6, "changing_bonds_ang": ["N–H 1.18", "O–H 1.37", "O–H 1.56", "O–H 1.02"]}, {"between": ["intermediate 3", "intermediate 1"], "is_a_saddle": true, "energy_kJ_per_mol": 46.1, "changing_bonds_ang": ["N–H 1.10", "O–H 1.54", "O–H 1.34", "O–H 1.06", "O–H 1.44", "O–H 1.11"]}, {"between": ["the reactants' complex", "an adduct"], "is_a_saddle": true, "energy_kJ_per_mol": 50.0, "changing_bonds_ang": ["Si–O 1.92", "O–H 1.27", "O–H 1.17"]}, {"between": ["intermediate 3", "an adduct"], "is_a_saddle": true, "energy_kJ_per_mol": 51.8, "changing_bonds_ang": ["N–H 1.51", "O–H 1.24", "O–H 1.08", "O–H 1.18"]}]}, "starts_in_the_search": 9939, "series": ["Si–NHSiH₃, with NH₂ or F on the centre, in which what changes is the number of F groups on the centre", "Si(NH₂)₂F–NHSiH₃ with each etchant"], "structures_ang": {"the separate cluster": ["N 1.978 -0.869 -0.623", "Si 0.960 0.347 0.002", "N 0.680 -0.005 1.632", "F 1.819 1.703 -0.305", "N -0.572 0.676 -0.695", "Si -2.114 -0.007 -0.296", "H 1.685 -1.843 -0.571", "H 2.507 -0.700 -1.476", "H 1.382 -0.459 2.212", "H -0.009 0.494 2.191", "H -0.570 1.290 -1.511", "H -3.070 0.368 -1.366", "H -2.635 0.493 1.004", "H -2.042 -1.488 -0.196"], "the reactants' complex": ["N -1.913 -1.409 0.497", "Si -0.797 -0.791 1.640", "N -1.123 0.885 1.796", "F -0.980 -1.539 3.086", "N 0.819 -1.138 1.253", "Si 2.065 -1.863 2.215", "O 1.758 -0.464 -1.518", "O -0.584 2.568 -0.474", "O -0.879 -0.985 -2.163", "O -1.820 1.501 -2.710", "O 2.021 2.201 -1.092", "H -2.012 -2.423 0.440", "H -2.839 -0.980 0.457", "H -0.512 1.408 2.424", "H -2.091 1.157 1.980", "H 1.118 -0.904 0.296", "H 3.339 -1.728 1.469", "H 1.821 -3.306 2.481", "H 2.193 -1.189 3.533", "H 2.533 -0.849 -1.951", "H 1.940 0.508 -1.436", "H -1.082 2.217 -1.250", "H -0.781 1.941 0.265", "H -1.245 -1.138 -1.258", "H 0.082 -0.832 -2.009", "H -2.787 1.467 -2.668", "H -1.520 0.565 -2.558", "H 1.067 2.386 -0.871", "H 2.210 2.739 -1.875"], "saddle 1": ["N -1.549 -1.279 -0.009", "Si 0.185 -1.332 -0.020", "N 1.043 -2.445 0.990", "F 0.396 -2.084 -1.476", "N 0.972 0.153 -0.350", "Si 1.584 0.724 -1.864", "O -2.381 0.651 -1.847", "O -0.068 -0.190 2.189", "O -1.389 2.898 -0.680", "O -1.255 2.232 1.954", "O 3.801 -1.804 0.801", "H -1.994 -1.000 0.864", "H -1.997 -2.137 -0.339", "H 0.867 -2.411 1.992", "H 1.004 -3.417 0.680", "H 1.130 0.777 0.438", "H 2.034 2.123 -1.663", "H 0.549 0.694 -2.929", "H 2.740 -0.072 -2.359", "H -2.083 -0.056 -1.204", "H -1.875 0.476 -2.656", "H -0.567 -0.699 2.845", "H -0.538 0.684 2.125", "H -2.008 3.622 -0.857", "H -1.768 2.110 -1.149", "H -2.162 2.244 2.296", "H -1.337 2.488 0.999", "H 3.832 -0.939 0.366", "H 2.832 -2.013 0.860"], "intermediate 1": ["N 0.600 -0.069 1.275", "Si -0.801 -0.302 0.246", "N -2.105 0.865 0.327", "F -1.539 -1.352 1.382", "N -0.746 -1.548 -0.956", "Si -1.197 -3.197 -0.742", "O 2.328 -0.078 -1.980", "O -1.313 3.026 1.879", "O 2.597 -1.675 0.207", "O 0.037 0.891 -1.066", "O 0.427 3.366 -0.193", "H 0.456 -0.302 2.258", "H 1.887 -1.139 0.674", "H -2.309 1.386 -0.525", "H -2.979 0.502 0.706", "H -0.400 -1.309 -1.883", "H -0.904 -3.901 -2.020", "H -0.436 -3.882 0.336", "H -2.642 -3.391 -0.446", "H 2.533 -0.724 -1.254", "H 2.214 -0.615 -2.779", "H 1.082 0.826 1.218", "H -0.891 2.701 2.689", "H -1.633 2.203 1.402", "H 3.406 -1.531 0.721", "H 0.898 0.547 -1.452", "H 0.214 1.832 -0.760", "H -0.122 3.351 0.634", "H 1.338 3.516 0.103"], "saddle 2": ["N 0.218 -0.806 1.173", "Si -1.224 -0.883 0.069", "N -1.442 -2.328 -0.818", "F -2.230 -1.412 1.353", "N -2.102 0.599 -0.066", "Si -3.420 1.105 0.927", "O 2.238 -1.509 -1.507", "O 1.471 1.371 1.161", "O 3.591 0.210 0.091", "O -0.075 -0.287 -1.359", "O 0.622 2.238 -1.134", "H -0.028 -1.077 2.128", "H 0.956 -1.453 0.878", "H -1.154 -2.447 -1.783", "H -2.087 -3.046 -0.506", "H -1.843 1.257 -0.797", "H -4.614 0.223 0.831", "H -3.065 1.211 2.366", "H -3.820 2.458 0.456", "H 2.799 -0.907 -0.945", "H 2.651 -1.506 -2.384", "H 0.793 0.297 1.220", "H 1.459 1.831 2.012", "H 4.105 -0.238 0.779", "H 2.850 0.685 0.576", "H 0.787 -0.797 -1.483", "H 0.188 0.687 -1.349", "H 0.988 2.054 -0.210", "H 1.389 2.471 -1.679"], "intermediate 2": ["N 0.993 2.645 0.146", "Si -0.239 1.488 -0.069", "N 0.058 0.246 -1.423", "F -1.075 2.475 -1.191", "N -1.683 1.196 0.821", "Si -3.265 1.786 0.446", "O 0.705 0.347 1.092", "O 2.125 -2.740 -0.971", "O -0.517 -1.823 1.744", "O 2.999 -0.487 0.198", "O -0.411 -2.305 -0.730", "H 0.952 3.557 -0.296", "H 1.728 2.570 0.841", "H -0.214 -0.767 -1.170", "H 1.050 0.207 -1.681", "H -1.629 0.624 1.661", "H -3.758 1.329 -0.879", "H -4.181 1.248 1.487", "H -3.367 3.268 0.472", "H 1.634 0.064 0.800", "H -0.449 0.497 -2.277", "H 1.108 -2.630 -0.934", "H 2.347 -2.776 -1.913", "H 0.238 -0.504 1.416", "H 0.060 -2.448 2.207", "H 3.647 -0.726 0.879", "H 2.741 -1.346 -0.244", "H -1.060 -2.864 -1.180", "H -0.537 -2.131 0.750"], "saddle 3": ["N 0.109 -0.471 1.319", "Si -1.414 -0.217 0.256", "N -2.261 1.237 0.513", "F -2.325 -1.032 1.465", "N -1.679 -1.510 -0.855", "Si -2.551 -2.973 -0.564", "O 1.796 -0.734 -1.669", "O 1.750 1.749 1.448", "O 3.470 0.182 0.245", "O -0.339 0.641 -0.977", "O 0.562 2.857 -0.345", "H -0.133 -0.832 2.247", "H 0.738 -1.164 0.897", "H -2.133 2.080 -0.038", "H -3.056 1.289 1.141", "H -1.310 -1.400 -1.798", "H -1.969 -3.790 0.532", "H -3.986 -2.758 -0.245", "H -2.481 -3.773 -1.816", "H 2.152 -0.538 -2.548", "H 2.477 -0.398 -1.023", "H 0.692 0.402 1.455", "H 1.939 2.288 2.228", "H 2.885 0.833 0.750", "H 4.218 0.704 -0.080", "H 0.450 0.116 -1.317", "H 0.033 1.629 -0.750", "H 1.170 2.417 0.537", "H 1.198 3.167 -1.007"], "intermediate 3": ["N -0.329 -2.211 0.033", "Si -0.718 -0.571 0.501", "N 1.202 -0.156 0.555", "F -2.409 -0.900 0.383", "N -0.909 -0.038 2.139", "Si -2.379 -0.008 3.045", "O -0.820 0.565 -0.752", "O 1.054 2.079 -1.959", "O 2.386 -0.402 -2.295", "O 1.818 2.805 0.607", "O 0.291 -2.206 -2.700", "H 0.551 -2.615 0.350", "H -1.071 -2.897 0.162", "H 1.698 -0.688 1.276", "H 1.671 -0.361 -0.341", "H -0.090 0.292 2.646", "H -3.414 0.891 2.470", "H -3.001 -1.348 3.210", "H -2.043 0.503 4.401", "H -1.716 0.669 -1.103", "H 1.384 0.843 0.742", "H 0.288 1.570 -1.587", "H 0.687 2.656 -2.645", "H 1.989 0.493 -2.337", "H -0.007 -2.210 -1.746", "H 1.567 2.719 -0.341", "H 1.648 -1.014 -2.522", "H 1.119 3.350 0.999", "H -0.445 -1.811 -3.191"], "saddle 4": ["N 0.419 -1.567 1.458", "Si 1.557 -0.228 0.444", "N 2.586 -0.200 1.804", "F 2.492 0.945 -0.350", "N 0.078 0.844 0.402", "Si -0.300 1.849 1.825", "O 1.609 -1.251 -0.856", "O -1.817 -0.661 -0.379", "O -0.635 -2.778 -1.410", "O -0.058 2.465 -2.038", "O -1.969 0.618 -2.677", "H -0.507 -1.670 1.024", "H 0.255 -1.317 2.438", "H 0.706 2.313 -2.614", "H 2.521 -0.816 2.608", "H -0.852 0.183 0.103", "H 0.806 2.797 2.076", "H -0.489 0.947 2.981", "H -1.551 2.582 1.531", "H -1.209 -2.029 -1.066", "H 3.436 0.356 1.808", "H -2.620 -0.653 0.161", "H -1.997 0.123 -1.798", "H 0.876 -1.893 -1.013", "H -0.763 -2.781 -2.371", "H 0.171 1.478 -0.419", "H -0.750 1.828 -2.354", "H -2.849 1.010 -2.782", "H 0.855 -2.494 1.465"], "intermediate 4": ["N -0.745 0.838 1.480", "Si -1.078 0.294 -0.344", "N -1.765 -1.193 0.185", "F -2.046 1.617 -0.507", "N -1.528 -0.143 -2.237", "Si -0.352 -1.207 -3.108", "O 0.630 -2.822 0.867", "O 1.668 -0.731 2.363", "O 1.007 3.244 1.450", "O 0.466 0.471 -0.824", "O 2.342 1.129 0.718", "H -0.091 0.208 1.971", "H -0.305 1.775 1.516", "H -2.068 -1.303 1.150", "H 2.064 -0.014 1.754", "H -2.485 -0.514 -2.302", "H 0.125 -2.241 -2.173", "H 0.733 -0.357 -3.627", "H -1.092 -1.834 -4.227", "H -0.174 -2.360 0.547", "H -2.341 -1.769 -0.424", "H 1.070 -2.142 1.428", "H 2.227 -0.768 3.151", "H 0.834 3.787 0.667", "H 1.622 2.506 1.131", "H -1.578 0.758 -2.729", "H 3.201 1.145 0.273", "H 1.259 0.737 -0.190", "H -1.600 0.889 2.042"], "saddle 5": ["N -0.765 0.837 1.489", "Si -1.066 0.288 -0.351", "N -1.769 -1.198 0.184", "F -2.050 1.604 -0.516", "N -1.541 -0.164 -2.252", "Si -0.326 -1.186 -3.109", "O 0.575 -2.832 0.922", "O 1.692 -0.729 2.377", "O 1.029 3.249 1.496", "O 0.466 0.461 -0.810", "O 2.316 1.108 0.614", "H -0.116 0.209 1.986", "H -0.327 1.772 1.528", "H -2.102 -1.286 1.142", "H 2.075 -0.044 1.746", "H -2.486 -0.563 -2.318", "H 0.166 -2.219 -2.181", "H 0.745 -0.311 -3.619", "H -1.030 -1.830 -4.243", "H -0.214 -2.350 0.589", "H -2.348 -1.766 -0.429", "H 1.039 -2.157 1.466", "H 2.288 -0.765 3.139", "H 0.857 3.841 0.749", "H 1.621 2.530 1.128", "H -1.616 0.738 -2.739", "H 3.138 1.108 0.105", "H 1.370 0.767 -0.135", "H -1.624 0.888 2.044"], "intermediate 5": ["N -1.076 0.187 -1.761", "Si -0.428 1.036 -0.392", "N 1.204 1.431 -1.404", "F -0.702 2.666 -0.325", "N -2.209 0.833 0.559", "Si -2.095 1.189 2.320", "O 2.860 -0.276 0.936", "O 0.028 -2.466 -1.407", "O -0.136 -2.174 1.367", "O 2.579 -1.277 -1.649", "O 0.335 0.363 0.836", "H -2.079 0.033 -1.842", "H -0.689 0.363 -2.687", "H 1.051 1.961 -2.268", "H 1.852 1.983 -0.835", "H -2.929 1.411 0.108", "H -3.462 1.538 2.779", "H -1.637 -0.024 3.019", "H -1.203 2.342 2.530", "H -0.411 -1.596 -1.580", "H 1.884 -0.002 0.924", "H 1.707 0.564 -1.656", "H -0.011 -2.535 -0.425", "H -2.530 -0.136 0.435", "H 0.633 -2.488 1.866", "H 1.725 -1.765 -1.594", "H 2.776 -1.031 -0.715", "H 0.033 -1.192 1.215", "H 2.931 -0.935 1.643"], "saddle 6": ["N -1.031 0.172 -1.727", "Si -0.210 1.053 -0.499", "N 1.329 1.415 -1.528", "F -0.641 2.621 -0.376", "N -2.469 0.812 0.705", "Si -2.264 1.220 2.397", "O 2.923 -0.367 0.989", "O 0.145 -2.461 -1.470", "O -0.223 -2.140 1.287", "O 2.646 -1.186 -1.658", "O 0.399 0.389 0.788", "H -2.025 -0.015 -1.628", "H -0.831 0.422 -2.697", "H 1.143 1.876 -2.426", "H 1.981 2.023 -1.020", "H -3.114 1.420 0.194", "H -3.565 1.505 3.063", "H -1.634 0.073 3.083", "H -1.426 2.434 2.516", "H -0.308 -1.602 -1.651", "H 1.967 -0.060 0.956", "H 1.847 0.532 -1.727", "H 0.059 -2.539 -0.492", "H -2.778 -0.152 0.557", "H 0.462 -2.472 1.885", "H 1.820 -1.722 -1.628", "H 2.860 -1.022 -0.711", "H -0.005 -1.170 1.151", "H 2.945 -1.059 1.666"], "the products' complex": ["N -1.175 0.388 -2.407", "Si -0.674 0.085 -0.495", "N -2.637 0.109 -0.145", "F -0.920 -1.585 -0.800", "N 2.756 -1.633 0.457", "Si 3.605 -0.582 1.544", "O 0.964 0.092 -1.015", "O 0.308 -2.736 2.031", "O -2.548 3.405 -1.512", "O -0.408 -0.291 1.191", "O -0.748 1.826 -0.258", "H -0.442 0.943 -2.857", "H -1.237 -0.492 -2.925", "H -3.187 -0.428 -0.822", "H -2.812 -0.314 0.770", "H 2.059 -2.249 0.889", "H 2.598 0.199 2.302", "H 4.452 0.331 0.737", "H 4.487 -1.267 2.531", "H 0.130 2.219 -0.361", "H -3.034 1.052 -0.116", "H 0.550 -2.642 2.964", "H 0.037 -1.822 1.743", "H 1.548 -0.525 -0.519", "H -1.879 2.852 -1.030", "H 3.321 -2.170 -0.203", "H -0.045 0.454 1.687", "H -3.017 3.888 -0.816", "H -2.053 0.892 -2.562"], "saddle 7": ["N -0.959 -1.153 -0.725", "Si -0.656 0.196 0.511", "N 0.422 -1.068 1.560", "F -1.652 1.182 -0.471", "N -1.711 0.424 1.847", "Si -3.155 1.387 1.872", "O 0.724 1.038 0.183", "O 3.337 0.262 0.064", "O 0.961 1.928 -2.212", "O 2.393 -2.287 -0.253", "O 0.332 -0.312 -2.910", "H -0.638 -2.094 -0.478", "H -1.956 -1.231 -0.953", "H 0.934 -0.578 2.301", "H -0.132 -1.796 2.025", "H -1.494 -0.034 2.731", "H -2.905 2.822 1.586", "H -4.189 0.905 0.922", "H -3.708 1.280 3.247", "H 0.754 1.513 -0.725", "H 1.134 -1.556 0.987", "H 2.402 0.577 0.152", "H 3.675 0.708 -0.727", "H 0.285 2.557 -2.501", "H 2.997 -2.936 0.138", "H 2.879 -1.428 -0.214", "H 0.628 0.841 -2.618", "H -0.240 -0.277 -3.690", "H -0.461 -0.870 -1.651"], "intermediate 6": ["N 0.077 -2.425 0.874", "Si 0.539 -0.539 0.422", "N 1.065 1.359 0.300", "F 0.635 -0.321 2.063", "N 1.976 -1.073 -0.383", "Si 3.242 -0.260 -1.240", "O -1.125 2.851 1.581", "O -2.186 -2.156 -1.620", "O -2.799 0.716 1.191", "O -0.875 -0.287 -0.287", "O -1.297 1.670 -2.027", "H -0.112 -2.990 0.040", "H -0.784 -2.442 1.429", "H 1.091 1.722 -0.658", "H 0.338 1.918 0.786", "H -2.803 -2.551 -0.987", "H 4.116 -1.295 -1.839", "H 2.714 0.621 -2.317", "H 4.057 0.608 -0.347", "H -1.802 2.133 1.508", "H 1.955 1.600 0.746", "H -1.003 2.986 2.533", "H -1.693 -1.457 -1.095", "H -1.125 0.939 -1.363", "H -3.532 0.929 0.595", "H 2.080 -2.085 -0.447", "H -2.097 0.288 0.608", "H -1.440 2.460 -1.486", "H 0.788 -2.919 1.421"], "saddle 8": ["N -0.378 -1.593 1.270", "Si 0.258 0.129 0.555", "N 0.766 1.978 0.181", "F 1.199 0.255 1.978", "N 1.597 -0.584 -0.353", "Si 3.175 -0.953 0.197", "O -1.135 0.984 1.751", "O -1.164 -2.243 -1.853", "O -3.112 0.549 0.252", "O -0.911 0.122 -0.647", "O -0.306 1.522 -2.815", "H -0.544 -2.239 0.492", "H -1.255 -1.539 1.797", "H 0.753 2.148 -0.830", "H 0.134 2.660 0.608", "H -2.116 -2.405 -1.924", "H 3.939 0.238 0.668", "H 3.205 -1.929 1.324", "H 3.939 -1.554 -0.931", "H -2.072 0.876 1.333", "H 1.709 2.193 0.516", "H -1.158 0.723 2.684", "H -1.090 -1.336 -1.435", "H -0.586 0.982 -2.017", "H -3.481 1.364 -0.118", "H 1.395 -0.820 -1.322", "H -2.054 0.338 -0.300", "H -1.019 2.164 -2.945", "H 0.311 -2.031 1.887"], "intermediate 7": ["N 0.032 -2.324 1.519", "Si 0.250 -0.519 0.728", "N 0.480 1.351 0.099", "F 1.441 -0.186 1.941", "N 1.551 -1.113 -0.354", "Si 3.224 -1.186 -0.030", "O -1.007 0.072 1.814", "O -2.188 2.595 -1.649", "O -3.020 1.714 0.906", "O -0.961 -0.856 -0.483", "O -0.880 0.475 -2.800", "H 0.825 -2.571 2.117", "H -0.020 -3.037 0.787", "H 0.879 1.945 0.831", "H 1.113 1.400 -0.702", "H -1.591 3.357 -1.686", "H 3.855 0.139 0.241", "H 3.593 -2.052 1.128", "H 3.911 -1.754 -1.226", "H -2.286 1.143 1.241", "H -0.402 1.784 -0.187", "H -0.658 0.381 2.661", "H -1.716 1.872 -2.135", "H -0.896 -0.093 -1.980", "H -2.713 2.030 0.029", "H 1.256 -1.464 -1.262", "H -1.862 -0.688 -0.174", "H -1.398 -0.008 -3.461", "H -0.812 -2.409 2.090"], "saddle 9": ["N 2.147 0.057 -1.053", "Si 0.180 -0.108 -1.120", "N -1.764 -0.155 -1.219", "F 0.131 1.420 -1.908", "N 0.073 0.828 0.545", "Si 0.366 2.580 0.582", "O 0.302 -0.952 -2.622", "O 2.032 -1.884 1.852", "O -1.651 -2.086 1.806", "O 0.252 -1.595 -0.222", "O -2.269 0.496 1.479", "H 2.548 0.095 -0.111", "H 2.483 0.886 -1.552", "H -2.089 -1.105 -1.412", "H -2.232 0.155 -0.348", "H -1.008 0.691 1.026", "H 0.437 2.970 2.013", "H 1.645 2.943 -0.067", "H -0.773 3.277 -0.048", "H 0.263 -0.378 -3.398", "H -2.110 0.435 -1.980", "H 1.384 -1.817 1.110", "H 1.481 -1.969 2.644", "H -1.970 -1.142 1.821", "H -0.965 -2.046 1.106", "H 0.675 0.363 1.234", "H -2.461 1.162 2.154", "H 0.322 -2.371 -0.797", "H 2.571 -0.752 -1.514"], "intermediate 8": ["N -0.935 -2.210 -1.544", "Si -1.236 -0.466 -0.705", "N -1.397 1.313 0.035", "F -1.014 0.250 -2.261", "N 0.754 -0.274 -0.548", "Si 1.719 0.162 -1.994", "O -1.286 -1.233 0.812", "O -0.400 0.161 3.080", "O 1.025 1.598 1.462", "O -2.933 -0.607 -0.970", "O 3.173 0.180 2.064", "H -1.667 -2.853 -1.232", "H -0.044 -2.669 -1.329", "H -2.218 1.369 0.642", "H -0.566 1.598 0.605", "H -0.981 -0.737 1.604", "H 1.439 -0.789 -3.087", "H 1.417 1.558 -2.361", "H 3.148 0.053 -1.610", "H 3.059 -0.098 2.984", "H -1.526 2.016 -0.698", "H 0.150 0.822 2.541", "H -1.130 0.678 3.451", "H 2.360 0.743 1.862", "H 1.242 2.538 1.530", "H 1.119 -1.131 -0.117", "H -3.210 -0.274 -1.834", "H 0.943 0.464 0.183", "H -1.003 -2.161 -2.565"], "saddle 10": ["N -0.339 -1.216 0.672", "Si 0.276 0.520 0.426", "N -1.283 1.050 -0.626", "F 0.886 2.112 0.207", "N 1.940 0.137 1.490", "Si 1.804 0.213 3.282", "O -0.542 0.981 1.889", "O -0.454 -1.438 -2.798", "O -1.144 1.057 -3.729", "O 1.105 -0.037 -1.007", "O -2.290 -1.683 -0.842", "H -0.616 -1.395 1.639", "H 0.368 -1.915 0.436", "H -1.993 0.307 -0.657", "H -1.063 1.265 -1.608", "H 2.309 -0.775 1.197", "H 0.787 -0.754 3.731", "H 1.529 1.602 3.689", "H 3.126 -0.193 3.822", "H -0.540 1.935 2.044", "H -1.732 1.879 -0.229", "H -1.207 -1.639 -2.176", "H 0.202 -1.006 -2.198", "H -0.371 1.397 -4.204", "H -0.904 0.125 -3.492", "H 2.648 0.808 1.166", "H 1.559 0.673 -1.481", "H -2.726 -2.509 -0.590", "H -1.335 -1.500 -0.050"], "intermediate 9": ["N -0.635 -0.879 0.242", "Si -0.068 0.833 0.346", "N -1.546 1.568 -0.730", "F 0.535 2.461 0.465", "N 1.549 0.299 1.425", "Si 1.274 -0.069 3.157", "O -0.965 1.066 1.828", "O 0.282 -1.012 -3.132", "O -2.378 -0.398 -2.849", "O 0.884 0.605 -1.114", "O 1.331 -2.700 0.694", "H -0.900 -1.165 -0.700", "H -1.435 -1.073 0.843", "H -2.360 1.777 -0.147", "H -1.863 0.926 -1.474", "H 1.959 -0.522 0.964", "H 0.217 -1.084 3.297", "H 0.984 1.184 3.880", "H 2.546 -0.631 3.683", "H -0.879 1.963 2.177", "H -1.280 2.445 -1.186", "H 0.508 -1.913 -2.855", "H 0.559 -0.426 -2.371", "H -2.697 -0.023 -3.684", "H -1.447 -0.679 -3.032", "H 2.244 1.046 1.325", "H 1.364 1.399 -1.385", "H 1.648 -2.947 -0.186", "H 0.569 -2.050 0.521"], "saddle 11": ["N 0.772 -0.101 2.426", "Si 1.240 0.325 0.571", "N 1.369 0.831 -1.148", "F 0.864 1.920 1.025", "N -1.254 0.378 0.280", "Si -1.975 1.975 0.352", "O 0.955 -1.327 0.221", "O -0.733 0.545 -2.829", "O -0.170 -2.071 -2.241", "O 2.873 0.297 1.077", "O -0.717 -3.004 1.569", "H 1.141 -1.015 2.701", "H 1.173 0.591 3.064", "H 0.049 0.739 -2.207", "H 2.003 0.234 -1.683", "H 0.613 -1.532 -0.676", "H -1.891 2.460 1.748", "H -3.414 1.956 -0.036", "H -1.271 2.882 -0.577", "H -0.117 -2.374 1.095", "H 1.709 1.788 -1.250", "H -0.476 -1.187 -2.562", "H -0.442 0.829 -3.709", "H -1.587 -2.578 1.541", "H -0.980 -2.562 -2.038", "H -1.340 -0.063 -0.638", "H 3.501 0.469 0.363", "H -1.663 -0.281 0.947", "H -0.233 -0.124 2.614"]}, "run_times": ["search by a learned potential (OrbMol-v2) plus a model of solvation (29 atoms): 1,132 s on 32 vCPUs (AMD EPYC).", "convergence of saddles, with the descents to their ends, by B3LYP-D4 in C-PCM water, in PySCF, 17 runs (29 atoms): 302 to 1,159 s each on 8 vCPUs (AMD EPYC, Intel Xeon).", "relaxation of the lowest candidates by B3LYP-D4 in C-PCM water, in PySCF, 12 runs (29 atoms): 55 to 782 s each on 8 vCPUs (AMD EPYC, Intel Xeon).", "vibrations by B3LYP-D4 in C-PCM water, in PySCF, 23 runs (14 to 29 atoms): 147 to 1,373 s each on 16 vCPUs (AMD EPYC, Intel Xeon).", "def2-TZVPD single points in PySCF, in four functionals in SMD water, and in ωB97M-V also in C-PCM and a vacuum, 32 runs (3 to 29 atoms): 18 to 1,284 s each on 4 vCPUs (AMD EPYC, Intel Xeon).", "search by a learned potential (OrbMol-v2) plus a model of solvation, 2 runs (14 to 15 atoms): 185 to 538 s each on 16 vCPUs (AMD EPYC).", "relaxation of the lowest candidates by B3LYP-D4 in C-PCM water, in PySCF, 5 runs (3 to 15 atoms): 17 to 169 s each on 4 vCPUs (AMD EPYC).", "vibrations by B3LYP-D4 in C-PCM water, in PySCF, 4 runs (3 to 15 atoms): 7 to 242 s each on 4 vCPUs (AMD EPYC).", "search by a learned potential (OrbMol-v2) plus a model of solvation, 3 runs (3 to 10 atoms): 10 to 41 s each on 4 vCPUs (AMD EPYC).", "ωB97M-V/def2-QZVPPD single point in SMD water, in PySCF, 22 runs (29 atoms): 209 to 472 s each on 16 vCPUs (AMD EPYC, Intel Xeon).", "ωB97M-V/def2-QZVPPD single point in SMD water, in PySCF, 2 runs (14 to 15 atoms): 107 to 127 s each on 4 vCPUs (AMD EPYC, Intel Xeon)."]}